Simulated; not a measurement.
{"material": "amorphous Hf₅₀Ta₅₀ oxide", "nominal_atomic_percent": {"Hf": 15.38, "O": 69.23, "Ta": 15.38}, "how_its_cells_were_made": "The learned potential PET-MAD-S 1.6 cooled 6 melts of about 104 atoms (starting temperature 4500 K) at 98 to 99 K/ps, with its pressure corrected to DFT's, to 45% of their starting temperature, and then to 300 K in a few ps. VASP, in r²SCAN+rVV10 without spin, then relaxed each glass's atoms and volume at 0 K. Springs kept the hot anions from pairing. So fast a quench leaves more disorder than a real glass has, and the composition may really crystallise or unmix.", "cell": "Number 2 of 6. One cell's values scatter about the glass's.", "atoms_in_the_cell": {"Hf": 16, "O": 72, "Ta": 16}, "structure": {"method": "A learned potential's quench, last relaxed in r²SCAN+rVV10 by our DFT code.", "cubic_cell_side_angstrom": 10.828, "positions_angstrom": {"Hf": [[8.62, 3.26, 5.9], [6.07, 9.01, 8.93], [6.06, 2.87, 3.56], [10.47, 8.75, 3.51], [10.39, 0.26, 6.05], [6.33, 5.55, 10.43], [7.8, 0.9, 8.06], [9.29, 3.53, 1.26], [9.52, 9.33, 9.21], [2.74, 9.98, 5.44], [2.19, 10.11, 8.93], [8.72, 0.8, 3.16], [3.73, 4.74, 4.4], [7.01, 6.09, 7.43], [7.4, 5.94, 3.44], [9.95, 5.38, 8.79]], "O": [[3.23, 0.0, 7.21], [2.81, 4.51, 6.27], [4.52, 0.24, 5.03], [7.37, 8.13, 7.41], [10.25, 7.99, 5.64], [1.54, 0.97, 2.68], [0.46, 3.63, 8.12], [7.76, 3.91, 4.15], [1.98, 6.72, 1.19], [6.81, 2.12, 6.55], [0.55, 9.76, 7.63], [6.02, 8.23, 2.95], [6.76, 1.02, 3.88], [0.33, 9.72, 10.39], [5.9, 10.82, 7.61], [0.65, 5.83, 7.2], [8.47, 7.86, 3.55], [2.46, 2.46, 0.96], [4.72, 2.86, 4.98], [7.61, 10.17, 9.31], [1.88, 7.86, 8.94], [9.27, 1.57, 4.96], [5.16, 2.78, 1.81], [1.48, 1.21, 9.01], [9.48, 2.01, 7.39], [8.49, 8.36, 10.6], [7.37, 4.11, 0.66], [7.4, 2.23, 9.46], [9.17, 10.02, 4.56], [5.14, 3.58, 10.35], [8.86, 10.08, 7.02], [6.65, 9.45, 5.22], [7.01, 6.58, 1.37], [9.82, 7.84, 1.64], [0.76, 6.96, 3.29], [10.03, 10.39, 2.17], [3.81, 8.38, 1.3], [6.05, 4.61, 8.46], [1.87, 3.44, 4.29], [3.46, 5.82, 8.51], [9.99, 7.53, 8.34], [1.37, 9.2, 2.33], [5.4, 0.78, 10.65], [9.8, 3.7, 10.12], [0.03, 1.61, 0.41], [8.1, 5.86, 9.4], [0.28, 6.16, 10.41], [10.18, 2.42, 2.76], [2.23, 4.43, 10.26], [4.18, 5.84, 0.22], [7.42, 10.11, 2.34], [1.06, 1.73, 6.2], [5.26, 5.44, 6.23], [6.09, 9.0, 0.24], [2.34, 8.2, 6.2], [9.16, 5.35, 2.27], [9.59, 0.58, 9.23], [10.38, 4.07, 5.37], [5.87, 7.04, 9.05], [4.14, 9.49, 9.38], [3.27, 6.57, 3.99], [8.62, 4.83, 7.19], [5.6, 4.99, 3.46], [4.13, 2.57, 7.66], [4.71, 0.02, 2.2], [3.08, 4.36, 2.47], [0.45, 4.32, 1.58], [7.55, 6.62, 5.42], [7.9, 1.91, 1.56], [2.58, 10.6, 0.19], [0.86, 10.14, 4.79], [3.7, 9.12, 3.87]], "Ta": [[7.68, 8.38, 1.47], [1.34, 2.84, 2.56], [0.81, 10.8, 1.13], [10.72, 2.09, 9.26], [0.04, 6.27, 1.59], [2.42, 6.3, 10.1], [5.71, 9.96, 3.58], [4.43, 10.04, 0.53], [4.98, 1.28, 6.57], [2.72, 7.84, 2.72], [8.2, 8.54, 5.65], [1.07, 3.59, 6.25], [0.74, 7.68, 7.1], [6.44, 2.28, 0.22], [4.35, 4.51, 7.59], [3.64, 3.88, 0.73]]}}, "density": {"method": "The volume that VASP's r²SCAN+rVV10 gave after the learned potential's quench.", "known_error": "It was 4% from the measured density (root mean square) in 45 oxide glasses and dense films.", "g_per_cm3": 9.03}, "thermal_conductivity": {"method": "Calculated by the harmonic theory of Allen and Feldman, in r²SCAN+rVV10 without spin, by our plane-wave PAW DFT code. That relaxed the cell's atoms again at its volume, to 0.003 eV/Å, and found its force constants by perturbation theory, at 500 eV and Γ. They were interpolated to 4×4×4 wavevectors, with the long-ranged forces of the Born charges. A mode's diffusivity sums its couplings to the others by the heat flux, and we gave that sum's delta function a Gaussian's standard deviation of 1.1 meV, which is four spacings of the lower half of the modes. The modes have Bose–Einstein statistics, and the structure is frozen at every temperature. Anharmonicity, the long free paths of sound waves, any electrons' heat and a film's interfaces are left out.", "known_error": "It usually reads low, and it failed its check on films. For about 55 bulk oxide glasses at room temperature, it gave a median 0.8 of the measured value, and 0.65 to 1.1 for eight in ten. About a quarter of those were measured as diffusivities, which we multiplied by our own heat capacities. For 19 oxide and nitride films the median was 0.8 too, but that range was 0.5 to 1.6, and it predicted the changes between one laboratory's films no better than assuming none. In–Zn and In–Ga–Zn oxides read 0.45 to 0.75, and no oxide of Hf or Zr could be checked. Other temperatures are nearly unchecked, and the cold values can be much lower still, as Si₃N₄'s was at 100 K.", "at_300_k_w_per_m_k": 0.838, "along_x_y_and_z_at_300_k_w_per_m_k": [0.852, 0.836, 0.828], "by_temperature_w_per_m_k": {"100 K": 0.406, "150 K": 0.564, "200 K": 0.684, "250 K": 0.773, "300 K": 0.838, "400 K": 0.922, "500 K": 0.969, "600 K": 0.997}}, "dielectric_response": {"method": "Perturbation theory in r²SCAN+rVV10 by our DFT code, on a shifted 2×2×2 mesh, with the ions' part from the harmonic modes at Γ. One soft mode can dominate that part in a cell.", "known_error": "These weren't themselves checked against measurements. In 356 oxide cells both constants were a median 2% above those of a method in VASP, whose static constant erred by about 25% against measured oxides. That one was 1.6 to 1.8 times too high for five of nine films with much La or Zr, and only 0.4 to 0.6 of the four highest measured constants, those of Nb₂O₅, SrTa₂O₆, LaLuO₃ and a bismuth borate.", "electronic_dielectric_constant": 4.65, "static_dielectric_constant": 23.7, "mean_born_charges_e": {"Hf": 5.2, "O": -2.54, "Ta": 6.21}}, "run_times": ["r²SCAN+rVV10 relaxation, perturbation theory with a field and Allen–Feldman sums in our DFT code (104 atoms): 846 s on 16 vCPUs (AMD EPYC)."]}